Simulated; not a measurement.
{"formula": "Hf3SnO8", "space_group": "P2", "property": "Seebeck coefficient against doping and temperature", "of": {"carriers": "holes"}, "method": {"name": "Boltzmann equation at a constant relaxation time, on HSE06's bands with spin–orbit coupling, as our own script fitted them to its levels and r²SCAN's", "program": "The DFT code and BoltzTraP2 26.3.1"}, "notes": ["BoltzTraP2 interpolated the bands from 256 k-points that symmetry leaves distinct, and misses further points near the edges by about 2 meV.", "Each mass is that of one parabolic band with as many holes and the same conductivity or Seebeck coefficient.", "The values without an axis are for grains of all orientations side by side. In so low a symmetry the axes are the conductivity's principal ones, which are found anew at each doping and temperature.", "While one sign of carrier conducts, the coefficient depends on how the relaxation time changes with energy, and not on its length. The second set of values has scattering in proportion to the density of states, which in doped crystals missed measurements by more, nearly always falling short, and sometimes had the wrong sign.", "Doping only moves the Fermi level in the static crystal's bands, which is crude at 10²¹ per cm³. Phonon drag and polarons are left out, and whether the crystal can be so doped or so heated isn't calculated.", "The remaining notes are on the crystal's structure and ground state.", "The gap in r²SCAN is typically 20 to 30% too narrow, by our tests."], "caution": "Some of these results are doubtful; see the notes after them.", "values": {"net_doping_per_cm3": [1e+18, 1e+19, 1e+20, 1e+21], "seebeck_coefficient_microvolt_per_K": {"300 K": [746, 548, 352, 172], "600 K": [840, 642, 444, 250], "900 K": [885, 687, 488, 292]}, "seebeck_coefficient_with_scattering_by_density_of_states_microvolt_per_K": {"300 K": [646, 449, 258, 100], "600 K": [768, 570, 373, 187], "900 K": [835, 637, 439, 247]}, "seebeck_coefficient_by_axis_microvolt_per_K": {"best conducting": {"300 K": [726, 528, 331, 148], "600 K": [826, 627, 430, 238], "900 K": [883, 684, 486, 292]}, "second": {"300 K": [786, 589, 394, 214], "600 K": [863, 664, 466, 268], "900 K": [890, 692, 493, 294]}, "third": {"300 K": [748, 550, 352, 165], "600 K": [834, 636, 438, 244], "900 K": [881, 683, 484, 288]}}, "conductivity_over_relaxation_time_1e18_per_ohm_m_s": {"300 K": [0.0075, 0.075, 0.74, 6.7], "600 K": [0.0054, 0.054, 0.54, 5.1], "900 K": [0.0043, 0.043, 0.43, 4.1]}, "conductivity_over_relaxation_time_by_axis_1e18_per_ohm_m_s": {"best conducting": {"300 K": [0.012, 0.12, 1.2, 9.9], "600 K": [0.0074, 0.074, 0.73, 6.8], "900 K": [0.0057, 0.057, 0.56, 5.4]}, "second": {"300 K": [0.0058, 0.058, 0.58, 6.2], "600 K": [0.0056, 0.056, 0.56, 5.6], "900 K": [0.0047, 0.047, 0.47, 4.6]}, "third": {"300 K": [0.0046, 0.046, 0.45, 4.1], "600 K": [0.0032, 0.032, 0.32, 3.0], "900 K": [0.0025, 0.025, 0.25, 2.4]}}, "fermi_level_below_the_valence_band_top_eV": {"300 K": [-0.15, -0.09, -0.03, 0.04], "600 K": [-0.38, -0.26, -0.14, -0.01], "900 K": [-0.63, -0.45, -0.27, -0.08]}, "conductivity_mass_in_electron_masses": {"300 K": [3.8, 3.8, 3.8, 4.2], "600 K": [5.2, 5.2, 5.2, 5.5], "900 K": [6.6, 6.6, 6.6, 6.8]}, "seebeck_mass_in_electron_masses": {"300 K": [7.1, 7.1, 7.1, 7.5], "600 K": [7.3, 7.3, 7.3, 7.3], "900 K": [6.9, 6.9, 6.9, 6.9]}, "highest_power_factor_over_relaxation_time_1e10_W_per_m_K2_s": {"300 K": 20, "600 K": 32, "900 K": 35}, "doping_at_that_power_factor_per_cm3": {"300 K": 1e+21, "600 K": 1e+21, "900 K": 1e+21}, "seebeck_coefficient_at_that_power_factor_microvolt_per_K": {"300 K": 172, "600 K": 250, "900 K": 292}, "gap_of_these_bands_eV": 5.51}, "structure": {"cell": {"a": 4.882, "b": 5.728, "c": 5.217, "beta": 90.51}, "sites": [["Hf", "1a", 0, 0, 0], ["Hf", "1b", 0, 0.6424, 0.5], ["Hf", "1c", 0.5, 0.4998, 0], ["Sn", "1d", 0.5, 0.1474, 0.5], ["O", "2e", 0.2208, 0.7115, 0.83], ["O", "2e", 0.231, 0.9239, 0.329], ["O", "2e", 0.2729, 0.4225, 0.3251], ["O", "2e", 0.2752, 0.2105, 0.8249]], "relaxed_in": "r²SCAN", "starting_structure": "a calculated one from the Materials Project"}, "ground_state": {"method": "r²SCAN", "program": "dft", "energy_above_hull_meV_per_atom": 34, "magnetic_order": "none"}, "notes_on_the_results": {"notes": ["The bands are r²SCAN's, corrected by a fit to HSE06's own levels at 44 k-points. Near the edges the fit misses a point that is left out of it by about 4 meV, on average.", "The bands have a gap of 5.51 eV, against a gap of 4.41 eV in r²SCAN with spin–orbit coupling.", "Within 0.3 eV of their top, the valence bands have maxima at Γ (one valley), at Γ (one valley, 0.06 eV lower), at a point near k = (0.32, 0, 0.07) (one valley, in one spin–orbit branch, 0.13 eV lower), at a point near k = (0.32, 0, 0.07) (2 valleys, in one spin–orbit branch, 0.14 eV lower) and further off at other points. Here k is in the reciprocal axes of the conventional cell. Valleys with a barrier of under 15 meV between them count as one. Where the coupling parts the spins, a valley that is named for a point may lie beside it.", "The highest power factor is sought among the dopings of 10¹⁷ to 10²¹ per cm³ that give the coefficient the carriers' own sign, and leave the Fermi level within 0.5 eV of the gap. At 300, 600 and 900 K it is still rising at one of those limits."], "on_the_method": {"known_error": "In our only tests with gaps over 1 eV in r²SCAN, on three oxides and TiCoSb, whose gaps reach 2.2 eV, it fell short of all 14 measured coefficients, typically by a third."}}, "run_times": {"this_property": ["r²SCAN+SOC single point with band energies, 5 runs (12 atoms, 72 k-points): from 17 s (bands at 5 k-points) to 44 s (bands at 103 k-points) on 16 vCPUs (AMD EPYC), summing to 2.6 min.", "Gaussian-process model of a hybrid's correction to the bands, 3 runs: 2 to 3 s each on 4 vCPUs (AMD EPYC), summing to 7 s.", "HSE06+SOC single point with band energies, 3 runs (12 atoms, 36 k-points, light settings): from 2.6 min (bands at 9 k-points) to 2.8 min (bands at 12 k-points) on 16 vCPUs (AMD EPYC), summing to 8.1 min.", "BoltzTraP2, band interpolation and Boltzmann transport (12 atoms, 20 bands, 256 irreducible k-points): 11 s on 4 vCPUs (AMD EPYC).", "BoltzTraP2, band interpolation and search for valleys (12 atoms, 20 bands, 256 irreducible k-points): 5 s on 4 vCPUs (AMD EPYC).", "Together these used 2.9 vCPU-hours."]}}